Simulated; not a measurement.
{"formula": "BaSrCa2Zn", "space_group": "P4/mmm", "property": "relaxed structure and formation energy", "method": {"name": "r²SCAN", "program": "dft", "known_error": "On alloys and other crystals with few anions or none in our tests, it missed measured formation enthalpies by 0.05 eV per atom and volumes by 1.5% on average. Its competing phases and elements may have used any of our builds. Put on one zero, their energies agreed within 0.13 meV per atom in nine of ten, but about one magnetic run in fifty ended in another state."}, "notes": ["A learned potential took the relaxation's first steps, and DFT finished it. No distortion of lower symmetry was looked for, except any that an order of spins or orbitals brings, so the crystal may be unstable against one.", "The hull is built from a list of measured and predicted phases of these elements, in the same method. Most of those were relaxed by a learned potential and then loosely by DFT, which in a few left the potential's cell as it was.", "The states at the Fermi level are averaged over about 0.1 eV.", "The formation energy is relative to bcc Ba, fcc Sr (ferromagnetic in r²SCAN, unlike the real metal; the moments lower that metal by about 8 meV per Sr atom), fcc Ca and hcp Zn.", "Our list of phases has no other structure of this formula, so none was compared.", "r²SCAN can give a metal moments that are too large, or that the real one lacks, and can choose the wrong order."], "caution": "Some of these results are doubtful; see the notes after them.", "structure": {"cell": {"a": 6.021, "c": 6.257}, "sites": [["Ba", "1a", 0, 0, 0], ["Sr", "1c", 0.5, 0.5, 0], ["Ca", "2e", 0, 0.5, 0.5], ["Zn", "1d", 0.5, 0.5, 0.5]], "relaxed_in": "r²SCAN", "before_relaxation": {"source": "a calculated one from the Alexandria database", "space_group": "P4/mmm", "cell": {"a": 6.014, "c": 6.193}, "sites": [["Ba", "1a", 0, 0, 0], ["Sr", "1c", 0.5, 0.5, 0], ["Ca", "2e", 0, 0.5, 0.5], ["Zn", "1d", 0.5, 0.5, 0.5]]}}, "values": {"formation_energy_eV_per_atom": -0.041, "energy_above_hull_meV_per_atom": 69, "cohesive_energy_eV_per_atom": 1.94, "band_gap_eV": 0.0, "states_at_fermi_level_per_eV_per_atom": 0.92, "unenhanced_sommerfeld_coefficient_mJ_per_K2_per_mol_of_atoms": 2.17, "density_g_per_cm3": 2.71, "volume_Å3_per_atom": 45.37, "magnetic_order": "ferromagnetic", "kind_of_order_is_decided_in_this_method": false, "net_moment_μB_per_formula_unit": 0.28, "dimensions_of_bonding": 3, "is_polar": false, "nearest_neighbours_Å": {"Ca–Zn": 3.01, "Sr–Zn": 3.13, "Ba–Sr": 4.26}, "neighbours": {"Ba": "4 Sr at 4.26 Å and 8 Ca at 4.34 Å [cuboctahedron]", "Sr": "2 Zn at 3.13 Å (180° apart) and 4 Ba at 4.26 Å", "Ca": "2 Zn at 3.01 Å (180° apart), 4 Ca at 4.26 Å, 4 Ba at 4.34 Å and 4 Sr at 4.34 Å", "Zn": "4 Ca at 3.01 Å and 2 Sr at 3.13 Å"}, "lowest_mixture_of_other_formulas": [{"formula": "Ca5Zn3", "space_group": "I4/mcm", "share_of_atoms": 0.462, "formation_energy_eV_per_atom": -0.191, "structure_is_from": "the Materials Project"}, {"formula": "Sr2Ca", "space_group": "P-3m1", "share_of_atoms": 0.254, "formation_energy_eV_per_atom": -0.01, "structure_is_from": "our own calculations"}, {"formula": "Ba13Sr2", "space_group": "P-1", "share_of_atoms": 0.231, "formation_energy_eV_per_atom": -0.022, "structure_is_from": "Alexandria"}, {"formula": "CaZn", "space_group": "Pnma", "share_of_atoms": 0.054, "formation_energy_eV_per_atom": -0.252, "structure_is_by_analogy": true}], "energy_above_that_mixture_meV_per_atom": 69}, "notes_on_the_results": {"notes": ["A rougher run with slight opposed spins ended close enough in energy to parallel spins that those may not be the lowest, so the kind of order isn't decided."]}, "run_times": {"relaxation_and_ground_state": ["The learned potential PET-MAD, first guess at the structure, which DFT may not use (5 atoms): 10 s on 4 vCPUs (AMD EPYC).", "r²SCAN single point, 8 runs: from 6 s (5 atoms, 128 k-points, light settings) to 44 s (10 atoms, 64 k-points, spin-polarised, light settings) on 4 vCPUs (AMD EPYC), summing to 3.1 min.", "r²SCAN single point (20 atoms, 32 k-points, spin-polarised, light settings): 20 s on 16 vCPUs (AMD EPYC).", "r²SCAN relaxation, 3 runs (5 atoms): from 8 s (392 k-points, 5 steps) to 16 s (392 k-points, spin-polarised, 4 steps) on 16 vCPUs (AMD EPYC), summing to 38 s.", "r²SCAN single point with band energies (5 atoms, 392 k-points, bands at 113 k-points, spin-polarised): 13 s on 16 vCPUs (AMD EPYC).", "Together these used 32 vCPU-minutes."]}}